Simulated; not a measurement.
{"formula": "Bi2Cu2O2SeS", "space_group": "P4mm", "property": "vacancy", "of": {"defect": "Se vacancy", "charge": 0}, "method": {"name": "r²SCAN supercell, relaxed in a fixed cell", "program": "dft", "known_error": "In 25 pure metals the vacancy's energy was 0.3 eV from the measured one on average and up to 1.1 eV off, and five vacancies other than O's in compounds with a gap were 0.2 to 1.1 eV too low; no alloy or metallic compound was checked, and of magnetic compounds only two oxides, whose O vacancies were 0.3 and 0.9 eV too high."}, "notes": ["It is in a supercell of 64 atoms that repeats every 11.0 Å.", "In the compound the chemical potential of Se is at most its element's, and wherever it is lower, the vacancy costs less by as much.", "Only the neutral defect was calculated, though in a crystal with a gap a charged one may cost less.", "The values leave out spin–orbit coupling.", "The remaining notes are on the crystal's structure and ground state.", "The ground state's two gaps alone don't show whether spin–orbit coupling has inverted the bands.", "r²SCAN puts Cu's and Ag's filled d levels too high, so such a compound's gap is typically 0.6 to 1.1 eV too narrow, and can close.", "With spin–orbit coupling a gap in r²SCAN is usually too narrow, unless the bands are inverted, so it needn't be nearer the real one than the gap without."], "values": {"formation_energy_with_its_atom_put_in_its_element_eV": 2.55, "the_same_with_no_atom_moved_eV": 3.09, "element_as": "trigonal Se (space group P3_121)", "change_of_net_moment_muB": 0.0}, "structure": {"cell": {"a": 3.891, "c": 8.831}, "sites": [["Bi", "1a", 0, 0, 0], ["Bi", "1b", 0.5, 0.5, 0.2859], ["Cu", "2c", 0.5, 0, 0.6604], ["O", "2c", 0.5, 0, 0.1394], ["Se", "1a", 0, 0, 0.4735], ["S", "1b", 0.5, 0.5, 0.8097]], "relaxed_in": "r²SCAN", "starting_structure": "a calculated one from the Open Quantum Materials Database"}, "ground_state": {"method": "r²SCAN", "program": "dft", "energy_above_hull_meV_per_atom": 0, "magnetic_order": "none"}, "notes_on_the_results": {"notes": ["Relaxing moves the nearest atoms: 4 Cu by 0.08 to 0.45 Å inwards. The distances that shorten by 0.4 Å or more, to under 3.6 Å, are 2 Bi–Cu from 3.84 to 2.91 Å. One further Bi atom moves by 0.7 Å.", "The crystal's gap in r²SCAN is 0.69 eV, and the vacancy leaves no level deep in it, and no free electrons or holes. Its filled levels lie in the valence band or near it, so any electrons that it frees lie that low, which doesn't rule out a deep donor.", "A learned potential (PET-OMat) gave DFT its first guess. It also pushed the atoms around this vacancy to look for other minima, and the lowest that it reached in that way led DFT to the form that counts. Such a search can miss a still lower one. Also relaxed: the same site from its first guess, 0.14 eV higher (its largest move is Cu's 0.37 Å and its shortest new contact is Cu–Cu at 3.46 Å)."]}, "run_times": {"this_property": ["The learned potential PET-OMat, relaxations of a supercell with a vacancy (63 atoms, 1 defect position): 40 s on 16 vCPUs (Intel Xeon).", "r²SCAN relaxation in a fixed cell, 4 runs (2×2×2 k-mesh): from 26 s to 31 s (both of those: 63 atoms, 6 steps) on 16 vCPUs, summing to 1.9 min.", "r²SCAN single point, 8 runs (63 atoms): from 20 s (2×2×2 k-mesh, spin-polarised) to 1.9 min (75 k-points) on 16 vCPUs, summing to 5.9 min.", "r²SCAN single point, 2 runs: 18 s (8 atoms, 600 k-points) and 41 s (63 atoms, 2×2×2 k-mesh) on 4 vCPUs.", "r²SCAN single point (8 atoms, 64 k-points): 8 s on 4 vCPUs (AMD EPYC).", "Together these used 2.3 vCPU-hours.", "Its runs, timed or not, include those on the perfect crystal, but not any shared ones behind its element's energy."]}}